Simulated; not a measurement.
{"formula": "HfTiPd4Al2", "space_group": "P-6m2", "property": "relaxed structure and formation energy", "method": {"name": "r²SCAN", "program": "dft", "known_error": "On alloys and other crystals with few anions or none in our tests, it missed measured formation enthalpies by 0.05 eV per atom and volumes by 1.5% on average. Its competing phases and elements may have used any of our builds. Put on one zero, their energies agreed within 0.13 meV per atom in nine of ten, but about one magnetic run in fifty ended in another state."}, "notes": ["A learned potential took the relaxation's first steps, and DFT finished it. No distortion of lower symmetry was looked for, except any that an order of spins or orbitals brings, so the crystal may be unstable against one.", "The values with spin–orbit coupling rest on a further run, with no atom moved. All the others leave it out.", "The hull is built from a list of measured and predicted phases of these elements, in the same method. Most of those were relaxed by a learned potential and then loosely by DFT, which in a few left the potential's cell as it was.", "In our tests the cohesive energies of 22 transition metals missed by 0.4 eV per atom on average, and a compound carries its elements' errors in proportion.", "The states at the Fermi level are averaged over about 0.1 eV.", "A label such as Pd1 counts that element's sites, in the structure's order.", "Our list of phases has no other structure of this formula, so none was compared."], "values": {"formation_energy_eV_per_atom": -0.769, "energy_above_hull_meV_per_atom": 36, "cohesive_energy_eV_per_atom": 5.1, "band_gap_eV": 0.0, "states_at_fermi_level_per_eV_per_atom": 0.67, "unenhanced_sommerfeld_coefficient_mJ_per_K2_per_mol_of_atoms": 1.57, "density_g_per_cm3": 8.99, "volume_Å3_per_atom": 16.3, "magnetic_order": "none", "formation_energy_with_spin_orbit_eV_per_atom": -0.769, "band_gap_with_spin_orbit_eV": 0.0, "states_at_fermi_level_with_spin_orbit_per_eV_per_atom": 0.66, "dimensions_of_bonding": 3, "is_polar": false, "nearest_neighbours_Å": {"Pd–Al": 2.53, "Ti–Pd": 2.79, "Hf–Pd": 2.82}, "neighbours": {"Hf": "8 Pd (6 at 2.82 and 2 at 2.85 Å) and 6 Al at 3.30 Å", "Ti": "8 Pd (6 at 2.79 and 2 at 2.80 Å) and 6 Al at 3.15 Å", "Pd1": "3 Al at 2.53 Å, 4 Pd (1 at 2.70 and 3 at 2.84 Å), 3 Ti at 2.79 Å and 1 Hf at 2.85 Å", "Pd2": "3 Al at 2.58 Å, 1 Ti at 2.80 Å, 4 Pd (1 at 2.80 and 3 at 2.84 Å) and 3 Hf at 2.82 Å", "Al": "6 Pd (3 at 2.53 and 3 at 2.58 Å), 3 Ti at 3.15 Å and 3 Hf at 3.30 Å"}, "shortest_distances_of_other_pairs_Å": {"Al–Al": 3.96}, "lowest_mixture_of_other_formulas": [{"formula": "Pd2HfAl", "space_group": "Fm-3m", "share_of_atoms": 0.5, "formation_energy_eV_per_atom": -0.834, "structure_is_from": "the Materials Project"}, {"formula": "Pd2TiAl", "space_group": "Fm-3m", "share_of_atoms": 0.5, "formation_energy_eV_per_atom": -0.774, "structure_is_from": "the Materials Project"}], "energy_above_that_mixture_meV_per_atom": 36}, "structure": {"cell": {"a": 4.236, "c": 8.393}, "sites": [["Hf", "1a", 0, 0, 0], ["Ti", "1d", "1/3", "2/3", 0.5], ["Pd", "2g", 0, 0, 0.3394], ["Pd", "2h", "1/3", "2/3", 0.1669], ["Al", "2i", "2/3", "1/3", 0.2641]], "relaxed_in": "r²SCAN", "before_relaxation": {"source": "a calculated one from the Open Quantum Materials Database", "space_group": "P-6m2", "cell": {"a": 4.262, "c": 8.418}, "sites": [["Hf", "1a", 0, 0, 0], ["Ti", "1d", "1/3", "2/3", 0.5], ["Pd", "2g", 0, 0, 0.3392], ["Pd", "2h", "1/3", "2/3", 0.166], ["Al", "2i", "2/3", "1/3", 0.2658]]}}, "notes_on_the_results": {"notes": ["The formation energy is relative to hcp Hf, ω-Ti (lower in r²SCAN than its usual form), fcc Pd (ferromagnetic in r²SCAN, unlike the real metal; the moments lower that metal by about 10 meV per Pd atom) and fcc Al.", "No lower state came from starting with parallel or opposed spins."]}, "run_times": {"relaxation_and_ground_state": ["The learned potential PET-MAD, first guess at the structure, which DFT may not use (8 atoms): 12 s on 4 vCPUs (AMD EPYC).", "r²SCAN single point, 9 runs (8 atoms): from 11 s (405 k-points, light settings) to 19 s (405 k-points, spin-polarised, light settings) on 4 vCPUs (AMD EPYC), summing to 2.3 min.", "r²SCAN single point, 3 runs (16 atoms, spin-polarised, light settings): from 14 s (243 k-points) to 29 s (300 k-points) on 16 vCPUs (AMD EPYC), summing to 70 s.", "r²SCAN relaxation (8 atoms, 405 k-points, 5 steps): 18 s on 4 vCPUs (AMD EPYC).", "r²SCAN single point with band energies (8 atoms, 405 k-points, bands at 158 k-points): 36 s on 4 vCPUs (AMD EPYC).", "r²SCAN single point with density of states (8 atoms, 196 k-points, 1,568-point k-mesh for the density of states): 19 s on 4 vCPUs (AMD EPYC).", "r²SCAN+SOC single point with density of states (8 atoms, 196 k-points, 1,568-point k-mesh for the density of states): 22 s on 16 vCPUs (AMD EPYC).", "Together these used 39 vCPU-minutes."]}}